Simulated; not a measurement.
{"formula": "K2CuMnS4", "space_group": "Fddd", "property": "electric field gradients and quadrupole couplings", "method": {"name": "r²SCAN", "program": "dft", "known_error": "In our tests on 74 crystals, none a known magnet or with a U, 83 quadrupole couplings lay typically 10% from the measured ones, but small ones can be far off, and in four salts with nearly degenerate d orbitals Fe's Mössbauer splittings were mostly 1.6 to 3 times too large."}, "notes": ["The gradients are for atoms at rest. Vzz is the tensor's principal value of largest size. A coupling is the size of eQVzz/h, for the isotope's tabulated quadrupole moment Q (Stone, IAEA, INDC(NDS)-0833, 2021).", "The gradients are those of the magnetic state, whose order, uneven filling of the orbitals or slight distortion can give a site a gradient or an asymmetry that the structure's symmetry forbids. Where it makes a site's atoms differ, the largest is given. An NQR line leaves out the hyperfine field of that order, which would split it.", "The remaining notes are on the crystal's structure and ground state.", "r²SCAN can choose the wrong magnetic order, or give one to a crystal that really has none."], "caution": "Some of these results are doubtful; see the notes after them.", "structure": {"origin_choice": 2, "cell": {"a": 5.493, "b": 12.764, "c": 22.145}, "sites": [["K", "16g", 0.125, 0.125, 0.4441], ["Cu", "8a", 0.125, 0.125, 0.125], ["Mn", "8b", 0.125, 0.125, 0.625], ["S", "32h", 0.1035, 0.2791, 0.9298]], "relaxed_in": "r²SCAN", "starting_structure": "a calculated one from the Open Quantum Materials Database"}, "values": {"sites": {"K": {"Vzz_1e21_V_per_m2": 0.63, "asymmetry": 0.78, "isotope": "39K", "quadrupole_coupling_size_MHz": 0.914, "highest_NQR_line_MHz": 0.501}, "Cu": {"Vzz_1e21_V_per_m2": -0.54, "asymmetry": 0.74, "Vzz_axis": "along a", "isotope": "63Cu", "quadrupole_coupling_size_MHz": 2.88, "highest_NQR_line_MHz": 1.57}, "Mn": {"Vzz_1e21_V_per_m2": 0.56, "asymmetry": 0.46, "isotope": "55Mn", "quadrupole_coupling_size_MHz": 4.49, "highest_NQR_line_MHz": 1.3}, "S": {"Vzz_1e21_V_per_m2": -7.02, "asymmetry": 0.97, "isotope": "33S", "quadrupole_coupling_size_MHz": 11.8, "highest_NQR_line_MHz": 6.74}}}, "ground_state": {"method": "r²SCAN", "program": "dft", "energy_above_hull_meV_per_atom": 17, "magnetic_order": "ferromagnetic"}, "notes_on_the_results": {"notes": ["By Löwdin's projections, Cu's d orbitals hold 9.66 electrons, and dxy + dx²−y² − (dxz + dyz)/2 − dz² is +0.05, with z along the axis of Vzz. These counts move charge from anions to cations, so they compare only between sites with like neighbours, and to about 0.03 electron. A positive imbalance makes Vzz more positive, but uneven p orbitals, which aren't counted, often outweigh it.", "Where the asymmetry is near 1, Vzz's sign and axis say little.", "The remaining notes are on the crystal's structure and ground state.", "Without a U, the gap in r²SCAN of a compound with moments on an open d shell can be several times too narrow."]}, "run_times": {"this_property": ["r²SCAN single point with electric field gradients (16 atoms, 160 k-points, spin-polarised): 20 s on 16 vCPUs (AMD EPYC).", "r²SCAN single point (16 atoms, 160 k-points, spin-polarised): 27 s on 16 vCPUs (AMD EPYC).", "Together these used 13 vCPU-minutes."]}}